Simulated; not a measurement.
{"formula": "ThTcAl", "space_group": "Pnma", "property": "plasma frequency and Fermi velocity", "method": {"name": "r²SCAN", "program": "The DFT code and BoltzTraP2 26.3.1", "known_error": "In our tests on 28 metals, its plasma frequencies missed the measured ones by 13% in the median and were mostly too high, most of all in the magnets Fe and FeSn, at 1.7 and 2.6 times the measured."}, "notes": ["BoltzTraP2 interpolated the bands from 980 irreducible k-points. The sums over the Fermi surface are at 300 K, without spin–orbit coupling. The plasma frequency is Drude's, unscreened. All electrons are taken to have one mean free path λ, which isn't calculated. Correlations that make electrons heavier are left out."], "structure": {"cell": {"a": 7.398, "b": 4.823, "c": 6.99}, "sites": [["Th", "4c", 0.0379, 0.25, 0.1979], ["Tc", "4c", 0.349, 0.25, 0.9703], ["Al", "4c", 0.1916, 0.25, 0.6279]], "relaxed_in": "r²SCAN", "starting_structure": "a calculated one from the Open Quantum Materials Database"}, "values": {"plasma_frequency_eV": 2.28, "rms_fermi_velocity_1e5_m_per_s": 3.12, "resistivity_times_mean_free_path_1e-16_ohm_m2": 31.2, "lowest_plasma_frequency_eV": 1.86, "highest_plasma_frequency_eV": 2.61, "resistivity_times_mean_free_path_along_best_axis_1e-16_ohm_m2": 24.4, "resistivity_times_mean_free_path_along_worst_axis_1e-16_ohm_m2": 46.6}, "ground_state": {"method": "r²SCAN", "program": "dft", "energy_above_hull_meV_per_atom": 0, "magnetic_order": "none"}, "notes_on_the_results": {"notes": ["The plasma frequency is 2.61 eV along c, 2.30 along b and 1.86 along a, with a root mean square of 2.28. On their own k-mesh, these sums have 0.42 states per eV and atom at the Fermi level.", "The resistivity times λ is 24.4 × 10⁻¹⁶ Ω m² along c, 29.7 along b and 46.6 along a, with a harmonic mean of 31.2."]}, "run_times": {"this_property": ["r²SCAN single point with band energies, 7 runs (12 atoms, 200 k-points): from 7 s (bands at 63 k-points) to 20 s (bands at 980 k-points) on 16 vCPUs (AMD EPYC), summing to 93 s.", "BoltzTraP2, band interpolation and Boltzmann transport, 4 runs (12 atoms): from 2 s (7 bands, 63 irreducible k-points) to 6 s (7 bands, 980 irreducible k-points) on 4 vCPUs (Intel Xeon), summing to 15 s.", "Together these used 26 vCPU-minutes."]}}